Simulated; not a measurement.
{"formula": "As4S4", "space_group": "C2/c", "property": "relaxed structure and formation energy", "method": {"name": "r²SCAN+rVV10", "program": "dft", "known_error": "On crystals of molecules or chains in our tests, it missed measured formation enthalpies by 0.07 eV per atom and volumes by 3% on average. Its competing phases and elements may have used any of our builds. Put on one zero, their energies agreed within 0.13 meV per atom in nine of ten, but about one magnetic run in fifty ended in another state."}, "notes": ["The hull is built from a list of measured and predicted phases of these elements, in the same method. Most of those were relaxed by a learned potential and then loosely by DFT, which in a few left the potential's cell as it was.", "The cohesive energy is relative to free atoms, and not to free molecules.", "A label such as As1 counts that element's sites, in the structure's order.", "The formation energy is relative to grey As and orthorhombic S₈.", "Another structure of this formula may hold other molecules, as an isomer does, and then isn't a form of the same compound."], "caution": "Some of these results are doubtful; see the notes after them.", "values": {"formation_energy_eV_per_atom": -0.159, "energy_above_hull_meV_per_atom": 0, "cohesive_energy_eV_per_atom": 3.23, "band_gap_eV": 1.86, "gap_is_direct": false, "least_direct_gap_eV": 2.03, "density_g_per_cm3": 3.54, "volume_Å3_per_atom": 25.06, "magnetic_order": "none", "dimensions_of_bonding": 0, "is_polar": false, "nearest_neighbours_Å": {"As–S": 2.23}, "neighbours": {"As1": "2 S at 2.24 Å (95° apart) and 1 As at 2.61 Å", "As2": "2 S at 2.23 and 2.24 Å (95° apart) and 1 As at 2.61 Å", "S1": "2 As at 2.24 Å (102° apart)", "S2": "2 As at 2.24 Å (102° apart)", "S3": "2 As at 2.23 and 2.24 Å (102° apart)"}, "lowest_mixture_of_other_formulas": [{"formula": "As8S9", "space_group": "P2/c", "share_of_atoms": 0.944, "formation_energy_eV_per_atom": -0.16, "structure_is_from": "the Materials Project"}, {"formula": "As", "share_of_atoms": 0.056}], "energy_above_that_mixture_meV_per_atom": -8}, "measured": ["Measured at an unlisted temperature: a = 9.958 Å, b = 9.311 Å, c = 8.867 Å and β = 102.57° (Bonazzi, American Mineralogist, 2006; COD 9010096). The relaxed volume is the same. In the measured cell, the relaxed fractional coordinates put every atom within 0.03 Å of its measured place.", "The measured enthalpy of formation is −0.174 eV per atom, at 298 K, by fluorine bomb calorimetry, taken here to be of the form with space group C2/c (assessed by Mah, Bureau of Mines Report of Investigations 8671, 1982).", "The measured melting point is 580 K (assessed by Mah, Bureau of Mines Report of Investigations 8671, 1982).", "The measured enthalpy of sublimation is 132.6 ± 6.3 kJ/mol, for a mole of As₄S₄ molecules, at 298 K, from sublimation studies (assessed by Mah, Bureau of Mines Report of Investigations 8671, 1982).", "The measured heat of fusion is 3.33 kJ per mole of atoms, at 580 K, from measured enthalpy increments (assessed by Mah, Bureau of Mines Report of Investigations 8671, 1982).", "A measured enthalpy of formation is usually for about 298 K, and from the elements in their standard states. It includes zero-point motion and the heat that the compound and its elements take up from 0 K, which a calculated formation energy leaves out.", "Measured on AsS (realgar, P21/c): band gap 2.5 eV.", "Measured on AsS (realgar, P21/c): density 3.6 g/cm³ (specific gravity of mineral).", "Measured on As2S2 (α, monoclinic, P21/c): density 3.506 g/cm³.", "Measured on AsS (realgar, P21/c): density 3.591 g/cm³ (298 K, X-ray).", "Measured: formation enthalpy -134.7 kJ/mol (298.15 K, fluorine bomb calorimetry).", "Measured: formation enthalpy -31 kJ/mol for AsS (β, 298.15 K).", "Measured: volume 25.21 Å³/atom (diffraction).", "Measured: volume 25.36 Å³/atom (diffraction)."], "structure": {"cell": {"a": 9.956, "b": 9.287, "c": 8.893, "beta": 102.72}, "sites": [["As", "8f", 0.0027, 0.2048, 0.4462], ["As", "8f", 0.1622, 0.4038, 0.3735], ["S", "4e", 0, 0.0528, 0.25], ["S", "4e", 0, 0.5564, 0.25], ["S", "8f", 0.2015, 0.3047, 0.1587]], "relaxed_in": "r²SCAN+rVV10", "before_relaxation": {"source": "a measured one from the Crystallography Open Database", "space_group": "C2/c", "cell": {"a": 9.958, "b": 9.311, "c": 8.867, "beta": 102.57}, "sites": [["As", "8f", 0.0019, 0.2054, 0.4451], ["As", "8f", 0.1602, 0.4016, 0.3739], ["S", "4e", 0, 0.054, 0.25], ["S", "4e", 0, 0.5536, 0.25], ["S", "8f", 0.2012, 0.304, 0.1597]]}}, "notes_on_the_results": {"notes": ["DFT reaches this structure both by itself and after a learned potential has taken the relaxation's first steps. No distortion of lower symmetry was looked for, except any that an order of spins or orbitals brings, so the crystal may be unstable against one.", "The strongest bonds, judged by their lengths, form separate As₄S₄ groups, and the shortest contact between those is S–S at 3.34 Å.", "Another structure of this formula, a measured one (COD 4102905) in space group P2_1/c, lies 4 meV per atom below the crystal, which counts as a tie, and has nearly the same volume.", "No moments survive from a start with parallel spins.", "The band gap is indirect, from Γ to a point near k = (0.65, 0, −0.56). The least direct gap lies at Γ. Here k is in the reciprocal axes of the conventional cell.", "In our tests on crystals of molecules, so narrow a gap in r²SCAN+rVV10 was typically 25 to 40% narrower than HSE06's, which may itself be too narrow."]}, "run_times": {"relaxation_and_ground_state": ["The learned potential PET-MAD, first guess at the structure, which DFT may not use (16 atoms): 12 s on 4 vCPUs (AMD EPYC).", "r²SCAN+rVV10 single point, 2 runs (16 atoms, 24 k-points, spin-polarised): 10 to 30 s each on 4 vCPUs.", "r²SCAN+rVV10 relaxation, 4 runs (16 atoms): from 14 s (18 k-points, 5 steps) to 60 s (24 k-points, 11 steps) on 4 vCPUs (Intel Xeon), summing to 2.9 min.", "r²SCAN+rVV10 single point with band energies, 3 runs (16 atoms, 24 k-points): from 10 s (bands at 15 k-points) to 33 s (bands at 79 k-points) on 4 vCPUs, summing to 65 s.", "r²SCAN+rVV10 single point with band energies (16 atoms, 24 k-points, bands at 30 k-points): 8 s on 16 vCPUs (AMD EPYC).", "Together these used 22 vCPU-minutes."]}}